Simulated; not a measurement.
{"formula": "Ag2Zn4Al3", "space_group": "C2/m", "property": "optical response and colour of a metal", "method": {"name": "r²SCAN", "program": "dft", "known_error": "In our tests on 21 metals, its reflectance near 633 nm missed the measured one by 4 percentage points in the median, but by 19 to 28 in copper, TiN and AuAl₂, and in an earlier test by 38 in VN."}, "notes": ["The spectrum is that of independent particles, without local fields or spin–orbit coupling. The free electrons' damping isn't calculated, but taken as 0.1 eV. The transitions between bands are smeared by 0.1 eV, and their lifetimes, which would smooth peaks and dips, are left out.", "A reflectance is a flat surface's at normal incidence, and the colour is that of its mirror reflection in daylight. They and ε are means over polarisations. The film is free-standing and has that mean ε, and the sunlight is AM1.5G. The sphere is far smaller than the wavelength, and a value for a range is a mean over photon energy.", "r²SCAN puts the filled d bands of Ag too high, so any transitions from them begin too low, in a true metal by some tenths of an eV.", "The lowest plasmon is taken as the first energy at which ε₁ rises through zero with an ε₂ under 2, or under 5 if that zero is sharp. The strongest peak of energy loss can lie far higher. Over 8 eV ε₁ often grazes zero, so the plasmon can be many eV wide, and another zero could have counted. Its energy hasn't been tested against measurement."], "values": {"unscreened_plasma_energy_of_free_electrons_eV": 6.7, "least_unscreened_plasma_energy_over_polarisations_eV": 6.1, "polarisation_of_plasmon_and_onset": "in the direction in which the crystal conducts best", "lowest_plasmon_eV": 12.49, "interband_onset_eV": null, "reflectance_percent": {"450 nm": 80, "550 nm": 78, "633 nm": 78, "650 nm": 78}, "permittivity_at_633_nm": {"ε1": -29, "ε2": 33}, "interband_ε2": {"0.5 eV": 124, "0.75 eV": 78, "1 eV": 70, "1.25 eV": 59, "1.5 eV": 49, "2 eV": 31, "3 eV": 11, "5 eV": 2.2}, "plasmonic_quality_−ε1/ε2_at_633_nm": 0.87, "colour_CIELAB": {"L*": 91, "a*": 1, "b*": -2, "C*": 2}, "sunlight_absorbed_by_an_opaque_piece_percent": 21, "daylight_through_a_10_nm_film_percent": 11, "width_of_hyperbolic_range_eV": 0.0, "absorption_of_a_small_sphere_in_water_um2_per_um3": {"400 to 700 nm": 6.3, "700 to 1350 nm": 2.0}, "mean_interband_ε2_from_800_to_2500_nm": 72}, "structure": {"cell": {"a": 14.586, "b": 2.924, "c": 6.696, "beta": 97.51}, "sites": [["Ag", "4i", 0.3331, 0, 0.9474], ["Zn", "4i", 0.28, 0, 0.3425], ["Zn", "4i", 0.45, 0, 0.3047], ["Al", "2a", 0, 0, 0], ["Al", "4i", 0.1044, 0, 0.3845]], "relaxed_in": "r²SCAN", "starting_structure": "a calculated one from the Alexandria database"}, "ground_state": {"method": "r²SCAN", "program": "dft", "energy_above_hull_meV_per_atom": 59, "magnetic_order": "none"}, "notes_on_the_results": {"notes": ["The free electrons' plasma energy is 6.70 eV (7.4 along b, 6.5 at 7° from c and 6.1 nearly perpendicular to the bc plane). The plasmon is given for light polarised in the direction in which the crystal conducts best. With the transitions between bands, the lowest plasmon lies at 12.49 eV, where that polarisation's ε₁ rises through zero and ε₂, with the free electrons' part, is 0.86.", "For light polarised in the direction in which the crystal conducts best, the ε₂ of the transitions between bands is already over 1 at 0.3 eV, the lowest energy that is looked at, so no onset is given. A clear window, in which it stays under 1 just above the plasmon, is looked for only where the plasmon lies under 5 eV.", "At 633 nm, depending on the polarisation, the reflectance runs from 74 to 82%, a contrast of 8 points.", "The absorption of a small sphere of it in water has no strong, clear peak between 0.5 and 5 eV, but rises to 120 μm² per μm³ by 5 eV. The sphere's plasmon needs ε₁ near −3.5 and a small ε₂.", "From 0.98 eV to 1.09 eV, ε₁ is negative for one polarisation and positive for another. But to count as hyperbolic it has to be larger in size than ε₂ in both, and no such range is 0.05 eV wide. Within that stretch it comes nearest at 1.04 eV, where ε is −70 + 69i along b and 2.1 + 73i nearly perpendicular to the bc plane."]}, "run_times": {"this_property": ["r²SCAN single point with independent-particle optics (9 atoms, 450 k-points, 225-point k-mesh for the optics, 93 bands, k·p interpolation between the k-points): 90 s on 4 vCPUs (AMD EPYC)."]}}